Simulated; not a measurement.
{"formula": "Th2N2Se", "space_group": "P-3m1", "property": "dielectric response", "method": {"name": "r²SCAN perturbation theory, at 0 K", "program": "dft", "known_error": "In our tests against measurements, in r²SCAN, electronic permittivities of main-group and closed-shell compounds were typically 4% too high (65 crystals), and static ones from 20 to 40 were 16% off (20, mostly measured at room temperature)."}, "notes": ["The indices and the reflectance, at normal incidence, hold well below the gap and above the vibrations, and the polarisability is by Clausius and Mossotti's relation. A single permittivity is a mean over directions, and the single index and the reflectance follow from the mean electronic permittivity. The principal indices are listed lowest first, and the birefringence is their spread.", "Tensors have x along a and y in the plane of a and b, and a Born tensor is that of the atom at its site's listed position, with a row for each direction of the field.", "The listed frequencies are harmonic, at Γ and transverse, with each degenerate set given once. Stability away from Γ wasn't calculated.", "The values leave out spin–orbit coupling.", "The remaining notes are on the crystal's structure and ground state.", "The gap in r²SCAN is typically 20 to 30% too narrow, by our tests."], "caution": "Some of these results are doubtful; see the notes after them.", "values": {"static_permittivity": 21.5, "electronic_permittivity": 7.39, "ionic_permittivity": 14.1, "refractive_index": 2.72, "principal_refractive_indices": [2.704, 2.704, 2.746], "birefringence": 0.042, "reflectance_below_the_gap": 0.213, "electronic_polarisability_Å3_per_formula_unit": 16.5, "static_permittivity_tensor": [[21.7, 0, 0], [0, 21.7, 0], [0, 0, 21.0]], "electronic_permittivity_tensor": [[7.31, 0, 0], [0, 7.31, 0], [0, 0, 7.54]], "born_charges_e": [{"site": "Th", "mean": 5.27, "tensor": [[5.22, 0, 0], [0, 5.22, 0], [0, 0, 5.36]]}, {"site": "N", "mean": -3.96, "tensor": [[-4.09, 0, 0], [0, -4.09, 0], [0, 0, -3.7]]}, {"site": "Se", "mean": -2.61, "tensor": [[-2.26, 0, 0], [0, -2.26, 0], [0, 0, -3.33]]}], "infrared_active_frequencies_cm-1": [123, 148, 352, 490], "permittivity_that_each_adds": [2.96, 3.2, 6.66, 1.28], "other_optical_frequencies_cm-1": [98, 176, 428, 480], "highest_polar_longitudinal_frequency_cm-1": 610}, "structure": {"cell": {"a": 4.04, "c": 7.194}, "sites": [["Th", "2d", "1/3", "2/3", 0.2966], ["N", "2d", "1/3", "2/3", 0.6259], ["Se", "1a", 0, 0, 0]], "relaxed_in": "r²SCAN", "starting_structure": "a calculated one from the Materials Project"}, "ground_state": {"method": "r²SCAN", "program": "dft", "energy_above_hull_meV_per_atom": 0, "magnetic_order": "none"}, "notes_on_the_results": {"notes": ["The k-mesh may be coarse for the vibrations. It wasn't refined further, since a small error in their forces would change the static permittivity by under 4%.", "Of the 14.1 that the ions add to the mean permittivity, 6.66 comes from the vibration at 352 cm⁻¹ (kinetic energy 95% N), 3.20 from that at 148 cm⁻¹ (83% Se and 16% Th) and 2.96 from that at 123 cm⁻¹ (86% Se and 14% Th). The polar vibrations' mean frequency, weighted by what each adds and taken over inverse squares, is 188 cm⁻¹.", "The lowest optical vibration's kinetic energy is 100% Th, and the highest one's 94% N.", "The structure's symmetry forbids piezoelectricity.", "The remaining notes are on the crystal's structure and ground state.", "Learned potentials relaxed some other structures of this formula and put them higher, and DFT didn't calculate them, so one may still be lower."]}, "run_times": {"this_property": ["r²SCAN DFPT Γ-point phonons, permittivity and Born charges with their ground state (5 atoms, 196 k-points, further k-points of its own for the field's response): 24 s on 16 vCPUs (Intel Xeon)."]}}